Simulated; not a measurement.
{"formula": "BaCuP2", "space_group": "P2/m", "property": "optical response and colour of a metal", "method": {"name": "r²SCAN", "program": "dft", "known_error": "In our tests on 21 metals, its reflectance near 633 nm missed the measured one by 4 percentage points in the median, but by 19 to 28 in copper, TiN and AuAl₂, and in an earlier test by 38 in VN."}, "notes": ["The spectrum is that of independent particles, without local fields or spin–orbit coupling. The free electrons' damping isn't calculated, but taken as 0.1 eV. The transitions between bands are smeared by 0.1 eV, and their lifetimes, which would smooth peaks and dips, are left out.", "A reflectance is a flat surface's at normal incidence, and the colour is that of its mirror reflection in daylight. They and ε are means over polarisations. The film is free-standing and has that mean ε, and the sunlight is AM1.5G. The sphere is far smaller than the wavelength, and a value for a range is a mean over photon energy.", "r²SCAN puts the filled d bands of Cu too high, so any transitions from them begin too low, in a true metal by some tenths of an eV.", "The lowest plasmon is taken as the first energy at which ε₁ rises through zero with an ε₂ under 2, or under 5 if that zero is sharp. The strongest peak of energy loss can lie far higher. Over 8 eV ε₁ often grazes zero, so the plasmon can be many eV wide, and another zero could have counted. Its energy hasn't been tested against measurement."], "structure": {"cell": {"a": 4.989, "b": 4.113, "c": 9.28, "beta": 99.18}, "sites": [["Ba", "1a", 0, 0, 0], ["Ba", "1h", 0.5, 0.5, 0.5], ["Cu", "2m", 0.393, 0, 0.7771], ["P", "2m", 0.0147, 0, 0.614], ["P", "2n", 0.483, 0.5, 0.8796]], "relaxed_in": "r²SCAN", "starting_structure": "a calculated one from the Alexandria database"}, "values": {"unscreened_plasma_energy_of_free_electrons_eV": 2.59, "least_unscreened_plasma_energy_over_polarisations_eV": 1.3, "polarisation_of_plasmon_and_onset": "in the direction in which the crystal conducts best", "lowest_plasmon_eV": 12.7, "interband_onset_eV": null, "reflectance_percent": {"450 nm": 32, "550 nm": 30, "633 nm": 32, "650 nm": 32}, "permittivity_at_633_nm": {"ε1": 3.7, "ε2": 6.2}, "interband_ε2": {"0.5 eV": 15, "0.75 eV": 9.1, "1 eV": 8.1, "1.25 eV": 17, "1.5 eV": 11, "2 eV": 6.1, "3 eV": 6.6, "5 eV": 7.2}, "colour_CIELAB": {"L*": 62, "a*": 3, "b*": -2, "C*": 4}, "sunlight_absorbed_by_an_opaque_piece_percent": 63, "daylight_through_a_10_nm_film_percent": 53, "width_of_hyperbolic_range_eV": 0.0, "absorption_of_a_small_sphere_in_water_um2_per_um3": {"400 to 700 nm": 16, "700 to 1350 nm": 7.4}, "mean_interband_ε2_from_800_to_2500_nm": 12}, "ground_state": {"method": "r²SCAN", "program": "dft", "energy_above_hull_meV_per_atom": 103, "magnetic_order": "none"}, "notes_on_the_results": {"notes": ["The free electrons' plasma energy is 2.59 eV (3.7 at 28° from c, 2.2 along b and 1.3 at 18° from a). The plasmon is given for light polarised in the direction in which the crystal conducts best. That polarisation's ε₁ first rises through zero at 0.88 eV, but with an ε₂ of 9.8 that is too damped to count as a plasmon. The lowest zero that is sharp, or has little loss, is the plasmon at 12.70 eV.", "Up to 8 eV, the mean ε₂ of the transitions between bands has local peaks of 15 at 0.4 eV, 18 at 1.2 eV and 7.9 at 3.9 eV. For light polarised in the direction in which the crystal conducts best, the ε₂ of the transitions between bands is already over 1 at 0.3 eV, the lowest energy that is looked at, so no onset is given. A clear window, in which it stays under 1 just above the plasmon, is looked for only where the plasmon lies under 5 eV.", "At 633 nm, by axis, ε is −1.8 + 9.4i at 28° from c, 4.4 + 3.9i along b and 8.6 + 5.3i at 19° from a. Depending on the polarisation, the reflectance runs from 21 to 45%, a contrast of 25 points by the unrounded values.", "The absorption of a small sphere of it in water has no strong, clear peak between 0.5 and 5 eV, but rises to 48 μm² per μm³ by 5 eV. The sphere's plasmon needs ε₁ near −3.5 and a small ε₂.", "From 6.17 eV to 7.36 eV, ε₁ is negative for one polarisation and positive for another, and that is the widest of several such stretches. But to count as hyperbolic it has to be larger in size than ε₂ in both, and no such range is 0.05 eV wide. Within that stretch it comes nearest at 6.34 eV, where ε is −0.56 + 6.0i along b and 0.77 + 7.9i at 33° from a."]}, "run_times": {"this_property": ["r²SCAN single point with independent-particle optics (8 atoms, 336 k-points, 168-point k-mesh for the optics, 103 bands, k·p interpolation between the k-points): 1.7 min on 4 vCPUs (Intel Xeon)."]}}